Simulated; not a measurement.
{"formula": "Y2RuRhGa", "space_group": "Imm2", "property": "electric field gradients and quadrupole couplings", "method": {"name": "r²SCAN", "program": "dft", "known_error": "In our tests on 74 crystals, 83 quadrupole couplings of various elements lay typically 10% from the measured ones, and within 25% four times in five, though small ones can be far off."}, "notes": ["The gradients are for atoms at rest. Vzz is the tensor's principal value of largest size. A coupling is the size of eQVzz/h, for the isotope's tabulated quadrupole moment Q (Stone, IAEA, INDC(NDS)-0833, 2021)."], "caution": "Some of these results are doubtful; see the notes after them.", "structure": {"cell": {"a": 4.037, "b": 8.389, "c": 5.884}, "sites": [["Y", "4d", 0, 0.298, 0], ["Ru", "2a", 0, 0, 0.2624], ["Rh", "2a", 0, 0, 0.7395], ["Ga", "2b", 0, 0.5, 0.5082]], "relaxed_in": "r²SCAN", "starting_structure": "a calculated one from the Open Quantum Materials Database"}, "values": {"sites": {"Y": {"Vzz_1e21_V_per_m2": -6.52, "asymmetry": 0.5}, "Ru": {"Vzz_1e21_V_per_m2": -14.2, "asymmetry": 0.5, "isotope": "101Ru", "quadrupole_coupling_size_MHz": 158, "highest_NQR_line_MHz": 45.3}, "Rh": {"Vzz_1e21_V_per_m2": -15.8, "asymmetry": 0.65}, "Ga": {"Vzz_1e21_V_per_m2": 12.3, "asymmetry": 0.53, "Vzz_axis": "along b", "isotope": "69Ga", "quadrupole_coupling_size_MHz": 50.7, "highest_NQR_line_MHz": 26.5}}}, "ground_state": {"method": "r²SCAN", "program": "dft", "energy_above_hull_meV_per_atom": 1, "magnetic_order": "none"}, "notes_on_the_results": {"notes": ["By Löwdin's projections, Ga's p orbital along the axis of Vzz holds 0.70 electrons, and the two across it 0.81 each on average. These counts move charge from anions to cations, so they compare only between sites with like neighbours, and to about 0.03 electron. In our tests an imbalance of under 0.2 electron followed the gradient poorly.", "At Y, Ru and Rh, a coarser mesh of k-points may change the gradient by up to a quarter, or by 0.04 × 10²¹ V/m² where it is small."]}, "run_times": {"this_property": ["r²SCAN single point with electric field gradients (5 atoms, 4,000 k-points): 26 s on 16 vCPUs (AMD EPYC).", "r²SCAN single point with electric field gradients (5 atoms, 1,944 k-points): 44 s on 4 vCPUs (AMD EPYC).", "r²SCAN single point (5 atoms, 864 k-points): 30 s on 4 vCPUs (AMD EPYC).", "Together these used 12 vCPU-minutes."]}}